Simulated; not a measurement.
{"formula": "Ca2SiB2O7", "space_group": "P-42_1m", "property": "point defect", "of": {"defect": "Si on B's site"}, "method": {"name": "DD-RSH-CAM supercell at one k-point, with the atoms held where r²SCAN left them after a search in PBEsol, and corrected for its size", "program": "VASP 6.6.1, with our DFT code for the band gap and the permittivities, and pydefect 0.10.1 for the correction"}, "notes": ["Charges from +1 to −3 were calculated, in a supercell of 96 atoms whose images lie 10.0 Å apart. There, at one mean-value k-point, away from Γ, VASP relaxed 20 defect structures with PBEsol, and then, with r²SCAN, the best at each charge that the defect held. A relaxation stops, often at its first step in the second functional, once it is predicted to gain under 4 meV more in the first or 8 meV in the second, and that gain is counted. One that runs out of steps may have up to 50 meV left. The size correction (after Kumagai and Oba) uses a static permittivity of 7.6 to 9.4 by axis.", "Only the nearest neighbours are listed, so longer bonds may be left out.", "In our tests on nine oxides of Zn, Cd or main-group metals, DD-RSH-CAM's gap was always wider than the measured one, by 0.7 eV on average. So this gap may be too wide, and levels may lie nearer one edge or both than is given.", "The remaining notes are on the crystal's structure and ground state.", "The gap in r²SCAN is typically 20 to 30% too narrow, by our tests."], "values": {"host_band_gap_eV": 9.78, "stable_charges": [1, -1, -3], "transition_levels": [{"charges": "+1/-1", "above_valence_band_eV": 7.1, "below_conduction_band_eV": 2.68}, {"charges": "-1/-3", "above_valence_band_eV": 8.07, "below_conduction_band_eV": 1.71}]}, "structure": {"cell": {"a": 7.103, "c": 4.806}, "sites": [["Ca", "4e", 0.1604, 0.6604, 0.4895], ["Si", "2a", 0, 0, 0], ["B", "4e", 0.3671, 0.8671, 0.0381], ["O", "2c", 0, 0.5, 0.8413], ["O", "4e", 0.3559, 0.8559, 0.7513], ["O", "8f", 0.0788, 0.1763, 0.813]], "relaxed_in": "r²SCAN", "starting_structure": "a measured one from the Crystallography Open Database"}, "ground_state": {"method": "r²SCAN", "program": "our DFT code", "energy_above_hull_meV_per_atom": 0, "magnetic_order": "none"}, "notes_on_the_results": {"notes": ["VASP then ran DD-RSH-CAM on five of the defect's structures and on the perfect cell, with the atoms held. Those are the states that were stable in r²SCAN or might become so, and the hybrid hasn't tested any other charge. The valence-band top is the perfect cell's highest level, moved by r²SCAN's step from its k-point to the true top, and the gap of 9.8 eV is DD-RSH-CAM's by our DFT code. DD-RSH-CAM's share of exact exchange falls from 100% at short range to 33% at long range, which is the inverse of the crystal's electronic permittivity, and is half way between at 0.3 Å.", "As the Fermi level rises through the gap, the defect's charge goes from +1 to −1, then −3. (+1/−1) lies 7.10 eV above the valence-band top and 2.68 eV below the conduction-band bottom. It takes more than one electron at once (negative U), and there the charge 0 lies 0.98 eV higher. (−1/−3) lies 8.07 eV above the valence-band top and 1.71 eV below the conduction-band bottom. It takes more than one electron at once (negative U), and there the charge −2 lies 0.60 eV higher.", "Counting from the valence-band top, the study from r²SCAN's energies, in HSE06's gap of 7.7 eV, has (+1/−1) at 5.50 eV; (−1/−3) at 6.49 eV. That puts (+1/−1) 2.22 eV and (−1/−3) 1.23 eV below HSE06's conduction-band bottom.", "At a charge of +1, it has 4 O at 1.57 to 1.65 Å, where B had 4 O at 1.38 to 1.58 Å. At a charge of −1, it has 3 O at 1.60 to 1.75 Å, where B had 4 O at 1.38 to 1.58 Å (of which 1 O is now 2.66 Å away), and lies 0.3 Å off the site, and one O atom has moved 1.2 Å away from the defect's site. At a charge of −3, it has 2 O at 1.64 to 1.76 Å, where B had 4 O at 1.38 to 1.58 Å (of which 2 O are now 2.83 Å away), and lies 0.5 Å off the site, and 2 O atoms have moved 1.2 Å away from the defect's site."], "on_the_method": {"known_error": "This sort of defect wasn't checked systematically, but donors' levels deeper than 0.1 eV were 0.4 eV from measured ones on average, and anion vacancies' 0.2 eV."}}, "run_times": {"this_property": ["Our DFT code, r²SCAN DFPT permittivity and Born charges with their ground state (24 atoms, 48 k-points, further k-points of its own for the field's response): 13 s on 16 vCPUs (AMD EPYC).", "Our DFT code, RPA@r²SCAN dielectric matrix at one q-point with its ground state (24 atoms, 2 k-points, 1,011 empty bands, 150 eV screening cutoff): 22 s on 16 vCPUs (Intel Xeon).", "Our DFT code, DD-RSH-CAM single point (24 atoms, 36 k-points): 69 s on 16 vCPUs (Intel Xeon Platinum 8259CL).", "Our DFT code, DD-RSH-CAM's screened stand-in single point with band energies (24 atoms, 36 k-points, bands at 1 k-point): 77 s on 16 vCPUs (Intel Xeon).", "Our DFT code, r²SCAN single point (24 atoms, 48 k-points): 16 s on 4 vCPUs (Intel Xeon).", "Our DFT code, HSE06 single point with band energies (24 atoms, 36 k-points, bands at 1 k-point): 24 s on 16 vCPUs (AMD EPYC).", "Our DFT code, r²SCAN single point with band energies (24 atoms, 108 k-points, bands at 4 k-points): 21 s on 4 vCPUs (Intel Xeon).", "Our DFT code, r²SCAN DFPT Γ-point phonons, permittivity and Born charges with their ground state (24 atoms, 48 k-points, further k-points of its own for the field's response): 52 s on 16 vCPUs (AMD EPYC).", "pydefect, finite-size charge corrections, 25 runs: 1 to 2 s each on 4 vCPUs (AMD EPYC), summing to 34 s.", "Its runs, timed or not, include those on the perfect crystal, and the semilocal search for the defect's structures."]}}